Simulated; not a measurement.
{"material": "amorphous Si₄₂Al₃₈B₂₀ oxide", "family": "silicate glasses and oxynitrides", "design": {"base": "Si", "second": "Al", "second_percent": 38, "third": "B", "third_percent": 20, "fourth": null, "fourth_percent": 0, "nitrogen": 0}, "nominal_atomic_percent": {"Al": 14.02, "B": 7.38, "O": 63.1, "Si": 15.5}, "method": "One cell of this glass, which learned potentials quenched from the melt and DFT then relaxed. One cell's values scatter about the glass's. Springs kept the hot anions from pairing. So fast a quench leaves more disorder than a real glass has, and the composition may really crystallise or unmix. VASP then calculated the cells in r²SCAN+rVV10 at one k-point, without spin. A cell counts as relaxed if no force is over 0.15 eV/Å. A learned potential proposes how the ions follow a strain or a field, and directions in which it slides are pinned. That can leave one cell's modulus a fifth too high. The moduli are Voigt's averages, an upper bound. Neighbours are counted within 1.32 times the cation's usual distance to its three nearest anions, and their means are over the cations. The mean bond length averages each kind of bond's median. The formation energy is from the elements' crystals and molecules, whose runs had their own cutoff and k-meshes, with no correction. The electrons' responses are plain r²SCAN's. The spectrum is of independent electrons on a finer mesh, with the empty bands raised by HSE06's shift. Tauc's line is fitted where α is 30,000 to 200,000 per cm, and no gap is given where it ends well below the cells' lowest transitions. The index is at 633 nm, from ε∞ in a finite field, with that spectrum's dispersion.", "check_against_measurements": {"summary": "Against measurements on dense films and bulk glasses of oxides and oxynitrides, this method's mean error, and its root-mean-square error in a change, were: density 1% low and 5% (45 cases); Young's modulus 18% low and 21% (29 cases); index 1% high and 3% (34 cases); dielectric constant κ 3% low and 37% (76 cases); Tauc gap 13% low and 23% (31 cases, and 1 with no value). Over amorphous materials of all sorts, they were 1% high and 2% for 50 bond lengths, and 1% high and 13% for 53 coordination numbers. No formation energy or thermal conductivity was compared.", "properties": {"density": {"bar": "met", "least_change_taken_as_resolved": "12%"}, "Young's modulus": {"bar": "missed, with an error in a change of 21% (23% among films), against a bar of 11% and 64% for predicting no change", "least_change_taken_as_resolved": "26%"}, "refractive index": {"bar": "missed, with an error in a change of 4.1% among films, against a bar of 3.5% and 19% for predicting no change", "least_change_taken_as_resolved": "7%"}, "dielectric constant κ": {"bar": "missed, with an error in a change of 37% (45% among films), against a bar of 15% and 90% for predicting no change", "least_change_taken_as_resolved": "57%"}, "Tauc gap": {"bar": "missed, with an error in a change of 23%, against a bar of 9% and 39% for predicting no change", "least_change_taken_as_resolved": "26%"}, "mean bond length": {"bar": "missed, with an error in a change of 2.7% among films, against a bar of 2% and 22% for predicting no change", "least_change_taken_as_resolved": "4%"}, "mean coordination number": {"bar": "missed, with an error in a change of 13% (15% among films), against a bar of 10% and 69% for predicting no change", "least_change_taken_as_resolved": "17%"}}}, "atoms_in_the_cell": {"Al": 14, "B": 8, "O": 65, "Si": 16}, "density_g_per_cm3": 2.239, "youngs_modulus_gpa": 68.551, "mean_coordination": 3.842, "mean_bond_length_angstrom": 1.638, "formation_energy_ev_per_atom": -2.945, "bulk_modulus_gpa": 42.765, "shear_modulus_gpa": 27.802, "failures": [], "structure_from_the_learned_potential": {"cubic_cell_side_angstrom": 11.33, "positions_angstrom": {"Al": [[1.06, 0.038, 8.478], [10.678, 2.673, 4.429], [5.449, 6.297, 4.805], [2.923, 9.411, 0.693], [10.77, 11.07, 5.807], [5.906, 10.468, 1.257], [1.763, 1.751, 6.368], [3.461, 1.486, 10.003], [2.703, 9.109, 3.243], [8.415, 10.307, 7.839], [6.991, 4.535, 6.902], [7.195, 3.613, 4.074], [4.819, 0.403, 6.457], [1.783, 3.274, 8.866]], "B": [[0.294, 8.89, 4.282], [1.529, 1.974, 3.431], [6.308, 0.904, 4.298], [10.763, 3.269, 10.473], [8.347, 2.755, 10.153], [4.622, 9.021, 5.538], [7.003, 8.577, 6.118], [4.407, 10.21, 9.954]], "O": [[10.035, 7.417, 7.228], [7.202, 4.148, 2.45], [7.712, 2.984, 6.661], [7.056, 9.484, 7.068], [4.179, 9.078, 9.211], [10.023, 9.936, 0.339], [10.542, 8.117, 4.682], [8.387, 8.043, 0.12], [5.768, 9.094, 2.3], [6.164, 2.241, 4.328], [2.962, 7.652, 7.323], [11.234, 10.994, 9.654], [6.634, 4.991, 5.16], [9.701, 9.844, 6.546], [7.511, 0.37, 3.721], [5.484, 0.019, 4.892], [4.339, 9.818, 6.682], [2.812, 10.56, 2.121], [5.546, 4.402, 7.867], [1.194, 2.131, 4.748], [3.768, 8.936, 4.555], [10.74, 5.029, 7.754], [1.412, 9.509, 11.25], [5.734, 8.113, 5.594], [7.378, 10.498, 0.387], [2.72, 1.665, 2.94], [5.977, 4.592, 0.209], [9.508, 1.021, 2.069], [6.933, 6.467, 9.966], [1.24, 3.308, 7.141], [2.932, 5.059, 7.965], [10.063, 0.914, 4.665], [8.129, 5.661, 7.497], [0.491, 10.136, 4.801], [7.961, 2.907, 0.134], [8.069, 7.981, 5.51], [5.308, 7.153, 0.556], [8.894, 2.807, 3.897], [3.331, 1.227, 6.521], [7.46, 2.304, 9.24], [2.024, 10.026, 8.017], [4.014, 5.927, 5.678], [0.588, 3.745, 9.974], [8.626, 0.651, 7.498], [0.311, 2.289, 2.758], [4.387, 5.753, 9.883], [1.943, 1.474, 9.032], [3.14, 1.318, 0.358], [8.46, 5.456, 0.52], [5.085, 0.541, 1.944], [4.479, 9.981, 0.009], [1.378, 5.807, 6.127], [6.031, 1.056, 7.469], [9.544, 6.436, 9.623], [10.845, 4.135, 5.27], [0.452, 0.652, 6.914], [4.372, 0.118, 9.45], [9.622, 3.111, 9.727], [10.718, 2.877, 0.468], [3.376, 8.131, 1.862], [0.43, 0.439, 0.823], [3.581, 3.227, 9.437], [5.228, 6.62, 3.155], [1.163, 8.4, 3.395], [8.533, 9.774, 9.445]], "Si": [[9.549, 6.093, 8.044], [5.652, 6.007, 10.836], [3.504, 0.745, 1.809], [8.545, 9.614, 11.041], [10.867, 1.616, 1.407], [0.35, 4.618, 6.531], [3.299, 9.134, 7.842], [0.111, 10.482, 11.155], [9.606, 8.282, 5.964], [5.019, 7.715, 2.028], [4.285, 4.59, 8.78], [7.457, 1.752, 7.681], [7.42, 4.242, 0.895], [2.846, 6.15, 6.717], [8.373, 6.623, 10.724], [8.852, 1.187, 3.529]]}}, "structure_relaxed_by_dft": {"cubic_cell_side_angstrom": 11.316, "positions_angstrom": {"Al": [[1.056, 0.048, 8.47], [10.651, 2.668, 4.414], [5.448, 6.291, 4.806], [2.934, 9.413, 0.693], [10.757, 11.057, 5.799], [5.912, 10.471, 1.261], [1.756, 1.748, 6.358], [3.468, 1.485, 9.976], [2.698, 9.109, 3.241], [8.405, 10.293, 7.832], [6.991, 4.535, 6.892], [7.169, 3.595, 4.08], [4.804, 0.382, 6.457], [1.802, 3.288, 8.845]], "B": [[0.294, 8.886, 4.26], [1.525, 1.984, 3.421], [6.285, 0.875, 4.293], [10.752, 3.271, 10.44], [8.327, 2.762, 10.134], [4.605, 9.009, 5.538], [6.988, 8.563, 6.112], [4.417, 10.197, 9.944]], "O": [[10.027, 7.42, 7.222], [7.174, 4.128, 2.456], [7.712, 2.985, 6.649], [7.047, 9.467, 7.069], [4.172, 9.056, 9.213], [10.026, 9.908, 0.343], [10.528, 8.114, 4.667], [8.369, 8.032, 0.138], [5.775, 9.096, 2.3], [6.147, 2.216, 4.331], [2.95, 7.631, 7.327], [11.213, 11.019, 9.654], [6.627, 4.984, 5.156], [9.681, 9.836, 6.531], [7.492, 0.341, 3.709], [5.465, 11.298, 4.89], [4.326, 9.804, 6.69], [2.821, 10.557, 2.123], [5.551, 4.408, 7.859], [1.188, 2.12, 4.74], [3.737, 8.926, 4.567], [10.738, 5.032, 7.752], [1.436, 9.52, 11.214], [5.718, 8.097, 5.59], [7.383, 10.498, 0.387], [2.714, 1.686, 2.92], [5.958, 4.586, 0.209], [9.49, 1.024, 2.061], [6.929, 6.459, 9.953], [1.24, 3.302, 7.124], [2.924, 5.035, 7.962], [10.045, 0.905, 4.656], [8.128, 5.658, 7.493], [0.498, 10.131, 4.794], [7.94, 2.899, 0.135], [8.054, 7.967, 5.496], [5.313, 7.154, 0.558], [8.862, 2.791, 3.898], [3.321, 1.21, 6.502], [7.433, 2.304, 9.227], [2.007, 10.005, 8.028], [4.018, 5.915, 5.681], [0.594, 3.744, 9.946], [8.624, 0.652, 7.502], [0.3, 2.293, 2.751], [4.381, 5.759, 9.864], [1.953, 1.481, 9.008], [3.145, 1.304, 0.343], [8.44, 5.439, 0.519], [5.092, 0.556, 1.954], [4.496, 9.978, 0.018], [1.376, 5.796, 6.114], [6.028, 1.054, 7.436], [9.541, 6.438, 9.621], [10.82, 4.122, 5.266], [0.449, 0.653, 6.905], [4.382, 0.115, 9.428], [9.597, 3.129, 9.703], [10.702, 2.855, 0.445], [3.383, 8.136, 1.863], [0.44, 0.428, 0.848], [3.6, 3.219, 9.43], [5.225, 6.619, 3.159], [1.155, 8.399, 3.357], [8.534, 9.74, 9.433]], "Si": [[9.548, 6.094, 8.04], [5.644, 6.007, 10.824], [3.506, 0.759, 1.806], [8.543, 9.598, 11.034], [10.852, 1.613, 1.403], [0.346, 4.606, 6.522], [3.285, 9.114, 7.847], [0.121, 10.476, 11.143], [9.594, 8.273, 5.949], [5.021, 7.716, 2.032], [4.289, 4.582, 8.774], [7.45, 1.752, 7.668], [7.399, 4.229, 0.902], [2.84, 6.134, 6.713], [8.367, 6.615, 10.719], [8.828, 1.169, 3.524]]}}, "run_times": ["melt and quench on the learned potential PET-MAD-S 1.6 (with VASP's single points, to correct its pressure), 6 runs (100 to 103 atoms): 7,105 to 9,370 s each on 4 vCPUs (AMD EPYC).", "r²SCAN+rVV10 relaxation in VASP, 6 runs (100 to 103 atoms): 163 to 798 s each on 16 vCPUs (AMD EPYC).", "r²SCAN response to a field in VASP, 4 runs (100 to 103 atoms): 903 to 1,443 s each on 16 vCPUs (AMD EPYC).", "r²SCAN response to a field in VASP (again, by damped steps, as the Born charges had missed their sum rule), 3 runs (103 atoms): 1,242 to 2,141 s each on 16 vCPUs (AMD EPYC, Intel Xeon).", "r²SCAN+rVV10 force constants in VASP, 4 runs (100 to 103 atoms): 619 to 749 s each on 16 vCPUs (AMD EPYC, Intel Xeon).", "r²SCAN+rVV10 elastic constants in VASP, 6 runs (100 to 103 atoms): 841 to 1,292 s each on 16 vCPUs (AMD EPYC, Intel Xeon).", "HSE06 levels in VASP, 4 runs (100 to 103 atoms): 108 to 157 s each on 16 vCPUs (AMD EPYC).", "r²SCAN optical spectrum in VASP, 4 runs (100 to 103 atoms): 651 to 762 s each on 16 vCPUs (AMD EPYC)."]}